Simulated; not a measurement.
{"material": "amorphous SiO₂/largely crystalline HfO₂ with an oxide layer of 75% Al and 25% Ge", "family": "dipole layers between amorphous silica and largely crystalline hafnia", "design": {"dopant": "Ge", "codopant": "Al", "share": 75}, "added_cations_1e14_per_cm2": {"Al": 5.44, "Ge": 1.81}, "method": "Learned potentials made this structure. NEP89 quenched the two films, and PET-MAD relaxed them, and then, with every mass set to 25 u, melted the middle of the stack at 5000 K, held it at 3200 K for 4.5 ps, cooled it to 1400 K in 9 ps and then to 100 K, and relaxed it. r²SCAN at 500 eV (PAW, Γ point, dipole correction) then relaxed it for up to 12 steps, towards 0.12 eV/Å. Atoms tagged 0 stayed where the potentials put them, and those tagged 2 moved as one body. The undoped stacks' and crystalline oxides' values were calculated beforehand in the DFT code, with the same PAW files. A threshold shift is the vacuum step of a blank, which is the same stack with a layer of HfO₂, less this stack's.", "check_against_measurements": "This method missed its check: for six elements, differences between mean shifts were 0.32 V off, where 0.25 was allowed and predicting no change gives 0.44. That supports a large change's direction, and not its size. The other quantities are unchecked. Measured with Al alone, in other stacks: +40 mV for each 10¹⁴/cm² (Suarez-Segovia et al., IEEE Electron Device Letters), and +0.12 V for 0.56 nm of its oxide (Zheng et al., IEEE Transactions on Electron Devices, 2022). No measured shift was compared for Ge.", "limits": "There is no silicon channel, gate metal or fixed charge, and the layer was put at the interface by hand. The potentials have no explicit long-range electrostatics. PET-MAD's energies favour large dipoles more than r²SCAN's do, so it probably exaggerates differences between layers. The slab's free faces can set its gap. The melt's height is fixed by an assumed volume for each oxide, which the added thickness mostly repeats.", "note": "This is one small glass. Its step scatters from glass to glass by 0.6 to 1.2 V, depending on the layer, so only the mean of many is a prediction. A state's shares are as the DFT code divides it among the atoms, and another division would give other shares.", "zero_of_the_shifts": "The blank only adds HfO₂ to HfO₂, which should shift nothing, yet its vacuum step lies 0.26 ± 0.05 V from that of the stack with no layer, for an unknown cause. So the zero of these shifts is unsure by about that much, and those from the blank were mostly more negative than the measured ones.", "threshold_shift_of_all_cells_V": {"mean": 0.224, "standard_error": 0.083, "cells": 125, "mean_from_the_stack_with_no_layer": 0.476}, "r2SCAN": {"vacuum_step_hafnia_less_silica_eV": 0.213, "slab_gap_eV": 3.523, "highest_filled_state_shares": {"O": 0.94, "Si": 0.0, "Hf": 0.04, "Al": 0.02, "Ge": 0.0}, "lowest_empty_state_shares": {"O": 0.64, "Si": 0.22, "Hf": 0.02, "Al": 0.07, "Ge": 0.05}, "threshold_shift_V": -2.141, "largest_force_left_eV_per_angstrom": 0.096, "dopants": {"Al": {"effective_coordination_number": 3.89, "oxygen_bond_angstrom": 1.767, "share_of_its_oxygens_on_Si": 0.38, "share_of_its_oxygens_on_Hf": 0.62}, "Ge": {"effective_coordination_number": 3.93, "oxygen_bond_angstrom": 1.733, "share_of_its_oxygens_on_Si": 0.75, "share_of_its_oxygens_on_Hf": 0.0}}, "Si_O_Si_bridges": 40, "oxygens_on_one_Si": 15, "O_O_bonds": 0}, "structure_from_the_learned_potentials": {"cell_angstrom": [10.5, 10.5, 29.0], "elements": "O O O O Si O O Si Si Si O O Si O O O O Si Si O O O O O Si Si O Si O O O O O Si Si Si O Si Si Si Si O O O O O O Si O O O O O O O O O O Si Si Si O O Si O O Si O O O Si O O O O O Hf O O Hf O O O O Hf O O O O O O O Hf O Hf O Hf O O Hf O O Hf Hf Hf Hf O Hf Hf O O Hf O O Hf O O O O O O Hf Hf O Hf O O O O O Hf Hf Hf O O Hf O Hf O O Hf O O O O O O O O O O O Al O Ge Al O Al Ge Al O O Al O Al", "tags": "101101000001100010010001011001010111111110001101100101011110111010010001211112222122122111112211122211121112211212122121211121121212222212211222111111111111111111111", "positions_angstrom": [[1.886, 6.505, 10.872], [8.428, 9.501, 7.586], [1.249, 2.558, 9.741], [8.317, 6.189, 11.024], [6.46, 1.243, 6.109], [9.433, 8.293, 12.107], [7.334, 5.438, 5.826], [0.918, 10.482, 6.624], [5.293, 10.36, 8.354], [8.407, 6.592, 6.285], [3.147, 2.494, 6.192], [6.231, 5.661, 12.835], [7.02, 9.711, 13.8], [2.041, 4.934, 6.163], [6.105, 4.55, 8.076], [6.341, 0.931, 7.702], [5.16, 10.252, 9.992], [0.314, 2.493, 8.436], [7.405, 8.448, 8.281], [1.749, 9.298, 10.293], [0.814, 1.424, 7.346], [8.409, 8.034, 5.454], [5.873, 8.886, 7.893], [4.854, 5.176, 10.371], [0.693, 5.272, 7.03], [4.99, 0.026, 11.61], [5.47, 1.527, 11.949], [3.574, 0.929, 6.238], [9.287, 2.164, 8.829], [5.287, 2.662, 9.671], [3.861, 0.274, 7.713], [3.422, 10.376, 11.985], [2.281, 0.068, 5.726], [0.442, 9.285, 9.369], [2.408, 6.789, 12.398], [8.77, 7.665, 10.792], [4.084, 4.136, 12.705], [0.735, 6.166, 9.823], [9.062, 1.316, 10.179], [8.647, 4.154, 14.881], [2.003, 9.665, 11.868], [7.872, 6.982, 7.777], [10.147, 10.115, 5.675], [5.003, 0.852, 5.44], [5.837, 9.606, 12.67], [10.238, 7.657, 9.76], [0.218, 3.897, 7.695], [6.369, 2.308, 10.851], [0.734, 0.038, 12.369], [9.927, 5.966, 6.259], [1.153, 6.205, 8.258], [5.622, 7.629, 16.41], [7.592, 0.254, 5.449], [1.968, 8.298, 12.766], [3.555, 4.084, 8.203], [7.491, 1.178, 10.41], [4.025, 6.754, 12.305], [7.068, 3.634, 11.319], [0.481, 3.294, 11.001], [6.264, 4.364, 6.444], [4.842, 5.371, 11.991], [9.85, 10.359, 9.92], [0.064, 4.791, 10.366], [4.898, 4.13, 9.117], [9.735, 2.28, 11.317], [6.743, 2.852, 5.995], [3.355, 4.049, 6.578], [8.946, 4.523, 13.328], [0.94, 9.397, 7.828], [4.732, 4.597, 5.889], [8.635, 9.6, 5.977], [7.704, 8.49, 9.892], [4.517, 9.572, 21.745], [5.774, 9.735, 17.7], [0.69, 7.913, 19.656], [0.207, 5.748, 18.481], [7.052, 6.125, 19.412], [7.286, 0.825, 23.505], [1.988, 9.57, 21.539], [0.746, 2.572, 23.127], [7.285, 7.828, 23.516], [0.181, 7.099, 16.352], [7.285, 4.321, 23.511], [4.842, 4.326, 23.553], [4.52, 7.874, 18.19], [4.842, 7.82, 23.556], [4.521, 2.574, 21.74], [5.952, 7.983, 19.593], [5.291, 3.089, 18.636], [8.171, 6.353, 17.871], [2.439, 2.85, 14.683], [3.258, 9.591, 17.907], [5.991, 2.573, 23.134], [9.764, 9.571, 21.748], [1.894, 6.232, 19.438], [2.864, 2.303, 17.652], [4.007, 4.478, 17.582], [4.844, 0.824, 23.556], [7.237, 6.081, 21.556], [5.989, 9.572, 23.137], [0.68, 0.685, 19.507], [3.22, 7.861, 19.923], [7.061, 2.49, 19.377], [0.74, 6.073, 23.13], [1.807, 2.464, 19.45], [9.867, 1.178, 17.977], [1.928, 4.416, 16.784], [3.403, 7.822, 22.025], [5.985, 6.073, 23.137], [8.206, 9.11, 17.537], [5.248, 1.683, 16.445], [8.65, 7.824, 22.038], [3.04, 6.447, 17.795], [7.235, 9.574, 21.552], [6.058, 6.232, 15.0], [4.52, 6.074, 21.737], [10.098, 4.326, 23.558], [7.871, 1.798, 17.551], [2.039, 7.826, 23.503], [5.892, 0.781, 19.629], [9.766, 6.076, 21.744], [9.63, 7.607, 18.312], [4.509, 0.937, 18.091], [3.168, 0.861, 19.886], [3.406, 4.324, 22.022], [7.798, 2.787, 14.978], [7.907, 4.292, 19.868], [1.992, 2.575, 21.539], [5.302, 5.774, 18.528], [2.039, 4.319, 23.496], [1.845, 9.578, 19.368], [3.408, 0.823, 22.022], [8.654, 4.324, 22.037], [10.099, 0.824, 23.556], [9.768, 2.576, 21.744], [0.744, 9.57, 23.129], [8.448, 7.893, 19.95], [8.656, 0.824, 22.034], [2.039, 0.82, 23.493], [0.465, 1.475, 16.397], [7.128, 9.652, 19.363], [1.99, 6.079, 21.543], [10.097, 7.821, 23.56], [7.241, 2.578, 21.55], [8.289, 10.445, 13.061], [0.327, 9.464, 17.64], [7.149, 8.259, 14.54], [9.996, 4.236, 15.77], [10.342, 9.426, 14.661], [0.071, 2.904, 18.637], [8.466, 0.785, 19.841], [1.469, 3.36, 12.205], [7.797, 4.954, 12.14], [2.806, 4.338, 19.715], [9.859, 9.71, 13.068], [6.809, 9.026, 16.367], [1.925, 5.706, 13.502], [1.68, 2.719, 16.252], [2.495, 3.998, 13.45], [0.395, 8.764, 16.067], [4.781, 4.991, 15.82], [7.66, 5.367, 15.404], [0.419, 5.337, 16.749], [6.872, 0.031, 15.24], [6.913, 1.726, 15.996]]}, "structure_after_r2SCAN": {"cell_angstrom": [10.5, 10.5, 29.0], "elements": "O O O O Si O O Si Si Si O O Si O O O O Si Si O O O O O Si Si O Si O O O O O Si Si Si O Si Si Si Si O O O O O O Si O O O O O O O O O O Si Si Si O O Si O O Si O O O Si O O O O O Hf O O Hf O O O O Hf O O O O O O O Hf O Hf O Hf O O Hf O O Hf Hf Hf Hf O Hf Hf O O Hf O O Hf O O O O O O Hf Hf O Hf O O O O O Hf Hf Hf O O Hf O Hf O O Hf O O O O O O O O O O O Al O Ge Al O Al Ge Al O O Al O Al", "tags": "101101000001100010010001011001010111111110001101100101011110111010010001211112222122122111112211122211121112211212122121211121121212222212211222111111111111111111111", "positions_angstrom": [[1.842, 6.552, 10.87], [8.428, 9.501, 7.586], [1.234, 2.579, 9.746], [8.307, 6.238, 10.972], [6.46, 1.243, 6.109], [9.45, 8.352, 12.075], [7.334, 5.438, 5.826], [0.918, 10.482, 6.624], [5.293, 10.36, 8.354], [8.407, 6.592, 6.285], [3.147, 2.494, 6.192], [6.196, 5.734, 12.756], [6.976, 9.82, 13.73], [2.041, 4.934, 6.163], [6.105, 4.55, 8.076], [6.341, 0.931, 7.702], [5.139, 10.284, 9.978], [0.314, 2.493, 8.436], [7.405, 8.448, 8.281], [1.742, 9.336, 10.276], [0.814, 1.424, 7.346], [8.409, 8.034, 5.454], [5.873, 8.886, 7.893], [4.831, 5.214, 10.329], [0.693, 5.272, 7.03], [4.955, 0.086, 11.587], [5.474, 1.571, 11.946], [3.574, 0.929, 6.238], [9.287, 2.164, 8.829], [5.272, 2.667, 9.669], [3.861, 0.274, 7.713], [3.385, 10.477, 11.949], [2.281, 0.068, 5.726], [0.43, 9.308, 9.368], [2.38, 6.866, 12.386], [8.767, 7.712, 10.78], [4.035, 4.2, 12.641], [0.709, 6.189, 9.818], [9.05, 1.333, 10.182], [8.556, 4.292, 14.801], [1.98, 9.741, 11.844], [7.872, 6.982, 7.777], [10.147, 10.115, 5.675], [5.003, 0.852, 5.44], [5.796, 9.637, 12.607], [10.223, 7.691, 9.731], [0.218, 3.897, 7.695], [6.372, 2.336, 10.842], [0.702, 0.119, 12.294], [9.927, 5.966, 6.259], [1.153, 6.205, 8.258], [5.477, 7.818, 16.282], [7.592, 0.254, 5.449], [1.961, 8.381, 12.746], [3.555, 4.084, 8.203], [7.475, 1.2, 10.386], [3.995, 6.824, 12.254], [7.072, 3.676, 11.259], [0.452, 3.334, 10.994], [6.264, 4.364, 6.444], [4.801, 5.434, 11.946], [9.826, 10.373, 9.904], [0.024, 4.817, 10.328], [4.898, 4.13, 9.117], [9.721, 2.304, 11.313], [6.743, 2.852, 5.995], [3.355, 4.049, 6.578], [8.919, 4.642, 13.257], [0.94, 9.397, 7.828], [4.732, 4.597, 5.889], [8.635, 9.6, 5.977], [7.697, 8.533, 9.881], [4.301, 9.807, 21.63], [5.606, 9.938, 17.561], [0.511, 8.131, 19.548], [0.049, 5.956, 18.368], [6.858, 6.345, 19.297], [7.07, 1.06, 23.39], [1.772, 9.805, 21.424], [0.53, 2.807, 23.012], [7.069, 8.063, 23.401], [0.066, 7.309, 16.256], [7.069, 4.556, 23.396], [4.626, 4.561, 23.438], [4.336, 8.092, 18.06], [4.626, 8.055, 23.441], [4.305, 2.809, 21.625], [5.762, 8.206, 19.459], [5.128, 3.294, 18.47], [7.977, 6.58, 17.756], [2.363, 2.933, 14.652], [3.068, 9.805, 17.766], [5.774, 2.808, 23.018], [9.548, 9.806, 21.633], [1.725, 6.463, 19.328], [2.696, 2.514, 17.548], [3.836, 4.688, 17.471], [4.627, 1.06, 23.441], [7.02, 6.316, 21.44], [5.773, 9.807, 23.022], [0.499, 0.917, 19.408], [3.04, 8.097, 19.793], [6.881, 2.709, 19.258], [0.524, 6.308, 23.014], [1.639, 2.681, 19.346], [9.707, 1.385, 17.872], [1.798, 4.625, 16.636], [3.186, 8.057, 21.909], [5.769, 6.308, 23.022], [8.046, 9.316, 17.437], [5.099, 1.858, 16.284], [8.433, 8.059, 21.923], [2.854, 6.676, 17.664], [7.019, 9.809, 21.436], [5.948, 6.389, 14.922], [4.303, 6.309, 21.622], [9.882, 4.561, 23.443], [7.708, 2.007, 17.429], [1.823, 8.06, 23.388], [5.706, 0.999, 19.487], [9.549, 6.311, 21.628], [9.452, 7.818, 18.213], [4.343, 1.149, 17.942], [2.986, 1.077, 19.759], [3.189, 4.558, 21.906], [7.705, 2.923, 14.853], [7.704, 4.514, 19.742], [1.776, 2.81, 21.424], [5.115, 5.992, 18.404], [1.823, 4.554, 23.381], [1.662, 9.804, 19.261], [3.191, 1.058, 21.907], [8.437, 4.56, 21.921], [9.882, 1.059, 23.441], [9.552, 2.811, 21.629], [0.528, 9.805, 23.014], [8.258, 8.115, 19.832], [8.44, 1.059, 21.918], [1.822, 1.055, 23.378], [0.302, 1.647, 16.281], [6.943, 9.872, 19.253], [1.773, 6.314, 21.428], [9.88, 8.056, 23.445], [7.025, 2.813, 21.435], [8.244, 10.519, 12.954], [0.154, 9.687, 17.565], [7.126, 8.39, 14.489], [9.883, 4.412, 15.706], [10.329, 9.604, 14.597], [-0.069, 3.124, 18.479], [8.273, 1.014, 19.717], [1.444, 3.481, 12.178], [7.748, 5.022, 12.087], [2.632, 4.566, 19.582], [9.822, 9.807, 13.012], [6.669, 9.198, 16.274], [1.917, 5.8, 13.501], [1.502, 2.906, 16.18], [2.471, 4.09, 13.442], [0.352, 8.966, 16.024], [4.626, 5.188, 15.685], [7.538, 5.491, 15.294], [0.295, 5.552, 16.65], [6.764, 0.191, 15.116], [6.774, 1.896, 15.874]]}, "run_times": ["melt and quench of 2 cells with the learned potential PET-MAD, 64 runs (165 atoms): 2,256 to 6,742 s each on 4 vCPUs (AMD EPYC, Intel Xeon).", "r²SCAN relaxation, 128 runs (165 atoms): 96 to 715 s each on 16 vCPUs (AMD EPYC, Intel Xeon).", "HSE06 single point, 4 runs (165 atoms): 383 to 537 s each on 16 vCPUs (AMD EPYC)."]}